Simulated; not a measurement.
{"formula": "Ca2IrPdAl4", "space_group": "Amm2", "property": "relaxed structure and formation energy", "method": {"name": "r²SCAN", "program": "dft", "known_error": "On alloys and other crystals with few anions or none in our tests, it missed measured formation enthalpies by 0.05 eV per atom and volumes by 1.5% on average. Its competing phases and elements may have used any of our builds. Put on one zero, their energies agreed within 0.13 meV per atom in nine of ten, but about one magnetic run in fifty ended in another state."}, "notes": ["A learned potential took the relaxation's first steps, and DFT finished it. No distortion of lower symmetry was looked for, except any that an order of spins or orbitals brings, so the crystal may be unstable against one.", "The values with spin–orbit coupling rest on a further run, with no atom moved. All the others leave it out.", "The hull is built from a list of measured and predicted phases of these elements, in the same method. Most of those were relaxed by a learned potential and then loosely by DFT, which in a few left the potential's cell as it was.", "In our tests the cohesive energies of 22 transition metals missed by 0.4 eV per atom on average, and a compound carries its elements' errors in proportion.", "The states at the Fermi level are averaged over about 0.1 eV.", "A label such as Ca1 counts that element's sites, in the structure's order.", "Our list of phases has no other structure of this formula, so none was compared."], "structure": {"cell": {"a": 7.254, "b": 4.195, "c": 10.536}, "sites": [["Ca", "2a", 0, 0, 0], ["Ca", "2b", 0.5, 0, 0.1119], ["Ir", "2a", 0, 0, 0.2732], ["Pd", "2b", 0.5, 0, 0.8385], ["Al", "4c", 0.1874, 0, 0.7251], ["Al", "4c", 0.3047, 0, 0.3872]], "relaxed_in": "r²SCAN", "before_relaxation": {"source": "a calculated one from the Open Quantum Materials Database", "space_group": "Amm2", "cell": {"a": 7.274, "b": 4.2, "c": 10.497}, "sites": [["Ca", "2a", 0, 0, 0], ["Ca", "2b", 0.5, 0, 0.1147], ["Ir", "2a", 0, 0, 0.2749], ["Pd", "2b", 0.5, 0, 0.8392], ["Al", "4c", 0.1885, 0, 0.7219], ["Al", "4c", 0.3037, 0, 0.3934]]}}, "values": {"formation_energy_eV_per_atom": -0.734, "energy_above_hull_meV_per_atom": 28, "cohesive_energy_eV_per_atom": 4.45, "band_gap_eV": 0.0, "states_at_fermi_level_per_eV_per_atom": 0.43, "unenhanced_sommerfeld_coefficient_mJ_per_K2_per_mol_of_atoms": 1.02, "density_g_per_cm3": 5.04, "volume_Å3_per_atom": 20.04, "magnetic_order": "none", "formation_energy_with_spin_orbit_eV_per_atom": -0.728, "band_gap_with_spin_orbit_eV": 0.0, "states_at_fermi_level_with_spin_orbit_per_eV_per_atom": 0.43, "dimensions_of_bonding": 3, "is_polar": true, "nearest_neighbours_Å": {"Ir–Al": 2.52, "Pd–Al": 2.56, "Ca–Ir": 2.88, "Ca–Pd": 2.88}, "neighbours": {"Ca1": "3 Ir (1 at 2.88 and 2 at 3.18 Å) and 10 Al (2 at 3.20, 4 at 3.27 and 4 at 3.45 Å)", "Ca2": "3 Pd (1 at 2.88 and 2 at 3.18 Å) and 10 Al (2 at 3.23, 4 at 3.31 and 4 at 3.47 Å)", "Ir": "6 Al (2 at 2.52 and 4 at 2.55 Å) and 3 Ca (1 at 2.88 and 2 at 3.18 Å)", "Pd": "6 Al (2 at 2.56 and 4 at 2.58 Å) and 3 Ca (1 at 2.88 and 2 at 3.18 Å)", "Al1": "2 Ir at 2.55 Å, 1 Pd at 2.56 Å, 3 Al (1 at 2.72 and 2 at 2.83 Å) and 5 Ca (1 at 3.20, 2 at 3.31 and 2 at 3.45 Å)", "Al2": "1 Ir at 2.52 Å, 2 Pd at 2.58 Å, 3 Al at 2.83 Å and 5 Ca (1 at 3.23, 2 at 3.27 and 2 at 3.47 Å)"}, "shortest_distances_of_other_pairs_Å": {"Ca–Ca": 3.81}, "lowest_mixture_of_other_formulas": [{"formula": "Ca6Ir7Al16", "space_group": "Fm-3m", "share_of_atoms": 0.315, "formation_energy_eV_per_atom": -0.821, "structure_is_by_analogy": true}, {"formula": "CaPdAl", "space_group": "Pbcm", "share_of_atoms": 0.293, "formation_energy_eV_per_atom": -0.756, "structure_is_from": "the Materials Project"}, {"formula": "Ca2Ir3Al9", "space_group": "Cmcm", "share_of_atoms": 0.228, "formation_energy_eV_per_atom": -0.805}, {"formula": "Ca2PdAl3", "space_group": "P6_3/mmc", "share_of_atoms": 0.163, "formation_energy_eV_per_atom": -0.598, "structure_is_from": "Alexandria"}], "energy_above_that_mixture_meV_per_atom": 28}, "notes_on_the_results": {"notes": ["The formation energy is relative to fcc Ca, fcc Ir, fcc Pd (ferromagnetic in r²SCAN, unlike the real metal; the moments lower that metal by about 10 meV per Pd atom) and fcc Al.", "No moments survive from a start with parallel spins."]}, "run_times": {"relaxation_and_ground_state": ["The learned potential PET-MAD, first guess at the structure, which DFT may not use (8 atoms): 15 s on 4 vCPUs (AMD EPYC).", "r²SCAN single point, 4 runs (8 atoms): from 9 s (240 k-points, light settings) to 21 s (540 k-points) on 4 vCPUs (AMD EPYC), summing to 60 s.", "r²SCAN relaxation, 2 runs (8 atoms): 10 s (240 k-points, 6 steps) and 15 s (540 k-points, 5 steps) on 16 vCPUs (AMD EPYC).", "r²SCAN single point with band energies (8 atoms, 288 k-points, bands at 244 k-points): 10 s on 16 vCPUs (AMD EPYC).", "r²SCAN single point with density of states (8 atoms, 108 k-points, 864-point k-mesh for the density of states): 20 s on 4 vCPUs (AMD EPYC).", "r²SCAN+SOC single point with density of states (8 atoms, 108 k-points, 864-point k-mesh for the density of states): 18 s on 16 vCPUs (AMD EPYC).", "Together these used 20 vCPU-minutes."]}}